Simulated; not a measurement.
{"formula": "Ba5Bi2O2", "space_group": "C2/m", "property": "Seebeck coefficient against doping and temperature", "of": {"carriers": "holes"}, "method": {"name": "Boltzmann equation at a constant relaxation time, on HSE06's bands with spin–orbit coupling, as our own script fitted them to its levels and r²SCAN's", "program": "The DFT code and BoltzTraP2 26.3.1", "known_error": "In our tests on 16 doped crystals with gaps under 1 eV in r²SCAN, it missed 66 measured coefficients by 20 μV/K in the median, and nine in ten by under 70."}, "notes": ["BoltzTraP2 interpolated the bands from 236 k-points that symmetry leaves distinct, and misses further points near the edges by about 1 meV.", "Each mass is that of one parabolic band with as many holes and the same conductivity or Seebeck coefficient. Those are of the holes alone, and count the undoped crystal's own among them.", "The values without an axis are for grains of all orientations side by side. In so low a symmetry the axes are the conductivity's principal ones, which are found anew at each doping and temperature.", "While one sign of carrier conducts, the coefficient depends on how the relaxation time changes with energy, and not on its length. The second set of values has scattering in proportion to the density of states, which in doped crystals missed measurements by more, nearly always falling short, and sometimes had the wrong sign.", "The highest power factor is sought among the dopings of 10¹⁷ to 10²¹ per cm³ that give the coefficient the carriers' own sign, and leave the Fermi level within 0.5 eV of the gap.", "Doping only moves the Fermi level in the static crystal's bands, which is crude at 10²¹ per cm³. Phonon drag and polarons are left out, and whether the crystal can be so doped or so heated isn't calculated.", "The remaining notes are on the crystal's structure and ground state.", "Without spin–orbit coupling, the gap in r²SCAN+rVV10 of a compound of Pb, Bi or Po can be far wider than the real one, as it is in PbTe and Bi₂Te₃.", "With spin–orbit coupling a gap in r²SCAN+rVV10 is usually too narrow, so it needn't be nearer the real one than the gap without."], "caution": "Some of these results are doubtful; see the notes after them.", "structure": {"cell": {"a": 14.108, "b": 5.568, "c": 8.103, "beta": 104.75}, "sites": [["Ba", "2a", 0, 0, 0], ["Ba", "4i", 0.1435, 0, 0.576], ["Ba", "4i", 0.3258, 0, 0.104], ["Bi", "4i", 0.4014, 0, 0.7024], ["O", "4i", 0.1611, 0, 0.8906]], "relaxed_in": "r²SCAN+rVV10", "starting_structure": "a calculated one from the Alexandria database"}, "values": {"net_doping_per_cm3": [1e+18, 1e+19, 1e+20, 1e+21], "seebeck_coefficient_microvolt_per_K": {"300 K": [571, 378, 212, 74], "600 K": [688, 490, 295, 109], "900 K": [539, 523, 327, 128]}, "seebeck_coefficient_with_scattering_by_density_of_states_microvolt_per_K": {"300 K": [430, 236, 73, 23], "600 K": [575, 378, 189, 52], "900 K": [336, 446, 256, 87]}, "seebeck_coefficient_by_axis_microvolt_per_K": {"best conducting": {"300 K": [586, 394, 230, 79], "600 K": [698, 500, 304, 109], "900 K": [611, 526, 329, 126]}, "second": {"300 K": [530, 337, 174, 70], "600 K": [661, 463, 271, 115], "900 K": [315, 522, 331, 138]}, "third": {"300 K": [585, 388, 201, 54], "600 K": [682, 485, 291, 100], "900 K": [566, 512, 317, 129]}}, "conductivity_over_relaxation_time_1e18_per_ohm_m_s": {"300 K": [0.028, 0.28, 2.4, 16], "600 K": [0.017, 0.17, 1.6, 12], "900 K": [0.014, 0.12, 1.2, 9.3]}, "conductivity_over_relaxation_time_by_axis_1e18_per_ohm_m_s": {"best conducting": {"300 K": [0.047, 0.46, 4.3, 33], "600 K": [0.032, 0.32, 3.1, 24], "900 K": [0.026, 0.23, 2.2, 18]}, "second": {"300 K": [0.022, 0.21, 1.7, 7.7], "600 K": [0.0099, 0.098, 0.91, 6.3], "900 K": [0.0092, 0.065, 0.63, 5.0]}, "third": {"300 K": [0.016, 0.16, 1.4, 7.4], "600 K": [0.0093, 0.092, 0.87, 5.8], "900 K": [0.0074, 0.064, 0.61, 4.6]}}, "undoped_seebeck_coefficient_microvolt_per_K": {"600 K": -251, "900 K": -270}, "undoped_seebeck_coefficient_with_scattering_by_density_of_states_microvolt_per_K": {"600 K": -548, "900 K": -446}, "undoped_seebeck_coefficient_by_axis_microvolt_per_K": {"best conducting": {"600 K": -255, "900 K": -241}, "second": {"600 K": -380, "900 K": -339}, "third": {"600 K": 75, "900 K": -200}}, "undoped_conductivity_over_relaxation_time_1e18_per_ohm_m_s": {"600 K": 0.00014, "900 K": 0.0095}, "undoped_conductivity_over_relaxation_time_by_axis_1e18_per_ohm_m_s": {"best conducting": {"600 K": 0.00022, "900 K": 0.014}, "second": {"600 K": 0.00014, "900 K": 0.01}, "third": {"600 K": 5.8e-05, "900 K": 0.0042}}, "undoped_carriers_of_each_sign_per_cm3": {"600 K": 3100000000000000.0, "900 K": 2.5e+17}, "fermi_level_below_the_valence_band_top_eV": {"300 K": [-0.09, -0.03, 0.04, 0.13], "600 K": [-0.28, -0.16, -0.04, 0.11], "900 K": [-0.48, -0.31, -0.13, 0.08]}, "conductivity_mass_in_electron_masses": {"300 K": [1.0, 1.0, 1.2, 1.8], "600 K": [1.7, 1.7, 1.7, 2.3], "900 K": [2.4, 2.4, 2.4, 3.0]}, "seebeck_mass_in_electron_masses": {"300 K": [1.8, 1.9, 2.3, 2.5], "600 K": [2.3, 2.3, 2.3, 2.0], "900 K": [2.0, 2.0, 2.0, 1.6]}, "highest_power_factor_over_relaxation_time_1e10_W_per_m_K2_s": {"300 K": 13, "600 K": 19, "900 K": 19}, "doping_at_that_power_factor_per_cm3": {"300 K": 3e+20, "600 K": 4e+20, "900 K": 5e+20}, "seebeck_coefficient_at_that_power_factor_microvolt_per_K": {"300 K": 142, "600 K": 183, "900 K": 196}, "gap_of_these_bands_eV": 1.11}, "ground_state": {"method": "r²SCAN+rVV10", "program": "dft", "energy_above_hull_meV_per_atom": 89, "magnetic_order": "none"}, "notes_on_the_results": {"notes": ["The bands are r²SCAN's, corrected by a fit to HSE06's own levels at 58 k-points. Near the edges the fit misses a point that is left out of it by about 9 meV, on average.", "The bands have a gap of 1.11 eV, against a gap of 0.95 eV in r²SCAN with spin–orbit coupling.", "Within 0.3 eV of their top, the valence bands have maxima at the zone-boundary point k = (1, 0, 0) (one valley) and at a point near k = (0, 0.36, 0) (2 valleys, 0.06 eV lower). Here k is in the reciprocal axes of the conventional cell. Valleys with a barrier of under 15 meV between them count as one.", "The undoped crystal's own electrons and holes change the coefficient by 10 μV/K or more up to 10¹⁸ per cm³ at 900 K, and the second set's often at heavier doping and lower temperature too. Those values hang on the gap, and on giving electrons and holes the same relaxation time.", "The undoped values hang on the gap, and the coefficient above all on the assumption that electrons and holes have the same relaxation time. At 600 K they hold only for a perfect crystal, since a real one's defects can outnumber so few carriers. At 600 K the coefficient can be tens of μV/K off, since the sums count no state over 18 kT from the Fermi level. At 300 K the gap is too wide for the sums to give them.", "The remaining notes are on the crystal's structure and ground state.", "Another structure of this formula, one from Alexandria in space group P4/mmm, lies 47 meV per atom below the crystal."]}, "run_times": {"this_property": ["r²SCAN single point, 2 runs (9 atoms): 7 s (36 k-points) and 22 s (162 k-points) on 4 vCPUs (AMD EPYC).", "r²SCAN single point with band energies (9 atoms, 36 k-points, bands at 79 k-points): 7 s on 16 vCPUs (AMD EPYC).", "r²SCAN single point with band energies, 2 runs (9 atoms, 36 k-points): 13 s (bands at 23 k-points) and 15 s (bands at 44 k-points) on 4 vCPUs (AMD EPYC).", "r²SCAN+SOC single point with band energies, 6 runs (9 atoms, 36 k-points): from 9 s (bands at 6 k-points) to 39 s (bands at 92 k-points) on 16 vCPUs (AMD EPYC), summing to 2.2 min.", "Gaussian-process model of a hybrid's correction to the bands, 4 runs: 1 to 2 s each on 4 vCPUs, summing to 6 s.", "HSE06+SOC single point with band energies, 3 runs (9 atoms, 15 k-points, light settings): from 83 s to 2.5 min (both of those: bands at 16 k-points) on 16 vCPUs, summing to 5.3 min.", "BoltzTraP2, band interpolation and Boltzmann transport (9 atoms, 8 bands, 236 irreducible k-points): 5 s on 4 vCPUs (AMD EPYC).", "BoltzTraP2, band interpolation and search for valleys (9 atoms, 8 bands, 236 irreducible k-points): 3 s on 4 vCPUs (Intel Xeon).", "Together these used 2.1 vCPU-hours."]}}